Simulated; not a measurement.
{"stack": "amorphous SiO₂ between Mo(110) electrodes with 1.8 more O per nm²", "model": "The clean cell has 210 atoms and an area of 112 Å², with sides of 10.3 and 10.9 Å. It repeats the electrode and the oxide with no vacuum, so it's a shorted capacitor with two interfaces, whose outer planes of metal are 19.5 Å apart. The electrode is 5 atomic planes of bcc Mo(110). It has r²SCAN's lattice. The oxide has 2 O atoms beyond its formula for each interface. The learned potential PET-MAD melted the oxide and cooled it over 19 ps to its bulk's density, with springs that kept the electrode whole, the silica fully bonded and the layers from mixing. r²SCAN took the lowest of 2 such stacks, tried 14 local disturbances on it (none of the last round lowered it by over 0.06 eV), and relaxed its atoms and period. It is one model, and a real interface has many structures. A barrier comes from a straight line through the oxide's inner potentials, extended towards the metal, though in a glass they can bend. ", "method": "Plane-wave PAW DFT, with waves that fade out about a cutoff of 510 eV and end at 561, a shifted 2×2×1 k-mesh and 0.2 eV of Gaussian smearing, extrapolated to none. The meta-GGA r²SCAN relaxed all the atoms. The screened hybrid HSE06, the meta-GGA LAK and the GGA PBEsol are single points on its structures. Each functional's last run had a search for lower electronic states, and a free spin unless a note says otherwise. A hybrid gives the oxide the widest gap of these, and is the least suited to the metal. The edges of amorphous SiO₂ are the mean highest filled and lowest empty levels of 6 bulk cells of about 110 atoms, less any on an atom that lacks a bond. They lie in its bands' tails, lack spin–orbit coupling, and in HSE06 scatter by 0.03 and 0.02 eV. Learned potentials quenched those cells, which were picked from more for a low energy and a wide gap, and DFT relaxed them. The edges are lined up by the potential at the oxide's inner atoms, and followed along its slope to 2 Å from the metal's outer plane.", "known_errors": "Against 10 measured barriers for electrons, in stacks with stoichiometric interfaces, HSE06 was 1.34 eV off on average (42% of their size), mostly too low. That failed our check, as it did no better between like cases than predicting no change. Against 8 measured barriers for electrons, in stacks with oxidised interfaces, HSE06 was 0.80 eV off on average (25% of their size), mostly too low. That failed our check, as it did no better between like cases than predicting no change. A defect's shift of the barrier had the measured sign in 9 of 9 cases in HSE06, as a median over sites, though 7 of those medians were under 0.1 eV. No formation energy or size of a shift was checked.", "barriers_from_the_fermi_level_eV": {"interface 1": {"electrons": {"HSE06": 3.04, "LAK": 2.46, "r²SCAN": 2.7, "PBEsol": 2.35}, "holes": {"HSE06": 4.43, "LAK": 3.76, "r²SCAN": 3.66, "PBEsol": 3.28}}, "interface 2": {"electrons": {"HSE06": 2.9, "LAK": 2.32, "r²SCAN": 2.56, "PBEsol": 2.23}, "holes": {"HSE06": 4.58, "LAK": 3.9, "r²SCAN": 3.8, "PBEsol": 3.4}}}, "bader_electrons_gained_by_the_electrode_per_nm2_of_interface": {"HSE06": -4.63, "LAK": -4.83, "r²SCAN": -4.57, "PBEsol": -4.26}, "states_at_the_fermi_level_per_eV_and_oxide_atom_by_distance_from_interface_1": {"HSE06": {"3 Å": 0.068, "5 Å": 0.002, "8 Å": 0.0, "10 Å": 0.0, "13 Å": 0.0, "15 Å": 0.004, "17 Å": 0.074}, "LAK": {"3 Å": 0.082, "5 Å": 0.003, "8 Å": 0.0, "10 Å": 0.0, "13 Å": 0.0, "15 Å": 0.005, "17 Å": 0.088}, "r²SCAN": {"3 Å": 0.089, "5 Å": 0.003, "8 Å": 0.0, "10 Å": 0.0, "13 Å": 0.0, "15 Å": 0.005, "17 Å": 0.095}, "PBEsol": {"3 Å": 0.103, "5 Å": 0.004, "8 Å": 0.0, "10 Å": 0.0, "13 Å": 0.0, "15 Å": 0.007, "17 Å": 0.111}}, "bonds_from_the_electrode_to_the_oxide_in_r²SCAN": {"interface 1": {"Mo–O": {"per_nm2": 13.4, "mean_angstrom": 2.19}, "Mo–Si": {"per_nm2": 4.5, "mean_angstrom": 2.7}}, "interface 2": {"Mo–O": {"per_nm2": 16.0, "mean_angstrom": 2.23}, "Mo–Si": {"per_nm2": 3.6, "mean_angstrom": 2.73}}}, "structure_in_r²SCAN": {"lattice_angstrom": [[10.33, 0.0, 0.0], [-0.961, 10.872, 0.0], [0.64, -0.067, 28.302]], "atoms_angstrom": ["Mo 4.83 9.15 -0.16", "Mo 2.08 9.82 0.08", "Mo -0.44 10.73 0.06", "Mo 5.08 6.42 0.01", "Mo 2.42 7.19 0.05", "Mo -0.27 7.75 0.01", "Mo -3.00 8.52 0.10", "Mo 5.30 3.78 0.04", "Mo 2.78 4.28 0.02", "Mo 0.09 5.19 -0.02", "Mo -2.63 5.80 0.15", "Mo 5.52 0.92 -0.07", "Mo 2.96 1.71 0.10", "Mo 0.25 2.49 0.02", "Mo -2.33 3.08 0.05", "Mo -2.14 0.43 0.06", "Mo 6.01 10.25 2.19", "Mo 3.43 10.86 2.16", "Mo 6.22 7.52 2.18", "Mo 3.63 8.17 2.21", "Mo 0.98 8.88 2.19", "Mo -1.65 9.53 2.18", "Mo 6.51 4.78 2.21", "Mo 3.87 5.46 2.18", "Mo 1.20 6.14 2.23", "Mo -1.42 6.81 2.21", "Mo 6.74 2.08 2.20", "Mo 4.14 2.73 2.23", "Mo 1.45 3.43 2.22", "Mo -1.18 4.10 2.24", "Mo 1.69 0.73 2.27", "Mo -0.96 1.38 2.21", "Mo 4.83 9.19 4.42", "Mo 2.18 9.88 4.44", "Mo -0.47 10.57 4.44", "Mo 5.05 6.47 4.43", "Mo 2.42 7.16 4.43", "Mo -0.22 7.84 4.44", "Mo -2.87 8.52 4.42", "Mo 5.30 3.75 4.46", "Mo 2.66 4.43 4.44", "Mo 0.02 5.13 4.47", "Mo -2.63 5.80 4.44", "Mo 5.55 1.04 4.44", "Mo 2.90 1.71 4.44", "Mo 0.24 2.43 4.47", "Mo -2.38 3.08 4.44", "Mo -2.14 0.37 4.43", "Mo 6.03 10.20 6.65", "Mo 3.41 10.89 6.62", "Mo 6.27 7.51 6.62", "Mo 3.63 8.16 6.67", "Mo 1.00 8.87 6.63", "Mo -1.65 9.56 6.69", "Mo 6.50 4.76 6.65", "Mo 3.83 5.47 6.67", "Mo 1.21 6.13 6.72", "Mo -1.44 6.85 6.67", "Mo 6.73 2.06 6.70", "Mo 4.08 2.75 6.70", "Mo 1.45 3.42 6.68", "Mo -1.20 4.12 6.71", "Mo 1.68 0.73 6.69", "Mo -0.95 1.39 6.72", "Mo 4.83 9.26 8.76", "Mo 2.18 9.89 8.76", "Mo -0.41 10.39 8.90", "Mo 5.14 6.46 8.75", "Mo 2.48 7.26 8.93", "Mo -0.25 7.88 8.85", "Mo -2.98 8.57 8.96", "Mo 5.22 3.91 8.94", "Mo 2.59 4.34 8.96", "Mo -0.03 5.08 8.82", "Mo -2.64 5.91 8.78", "Mo 5.58 0.99 8.76", "Mo 2.96 1.62 8.78", "Mo 0.17 2.53 8.94", "Mo -2.50 3.08 8.91", "Mo -2.09 0.44 8.85", "Si 4.47 6.64 18.83", "Si 7.42 1.54 23.14", "O 1.07 4.45 15.90", "Si 6.80 1.12 20.09", "Si 7.60 8.59 12.39", "Si 1.76 5.65 24.82", "O 2.70 -1.00 11.88", "O 9.23 3.48 14.65", "Si -1.41 6.99 19.13", "O 2.95 4.55 24.92", "O 2.52 3.36 22.61", "Si 9.79 6.53 11.89", "O 12.52 11.57 18.26", "O 2.45 7.13 25.05", "Si 4.04 7.57 25.15", "Si 1.75 1.69 13.69", "O -0.52 2.70 17.18", "Si 4.55 1.48 18.32", "O 4.60 11.50 17.37", "O 7.83 1.80 19.02", "O 3.76 4.55 15.82", "O 6.57 5.75 22.26", "O 7.95 6.16 18.09", "O 0.90 0.85 12.64", "O 9.76 9.22 24.51", "O 6.70 2.92 13.35", "Si 2.39 5.34 15.46", "O 5.35 2.37 15.51", "Si 10.43 3.15 15.73", "O 2.68 4.99 11.35", "O 3.98 2.24 24.74", "O 7.04 -7.87 26.16", "O 5.58 5.49 19.31", "Si 8.82 11.48 12.03", "O 4.60 7.40 26.70", "Si 4.91 3.62 16.44", "O 0.88 13.58 10.04", "O 6.40 8.67 13.47", "O 1.96 7.36 21.05", "O 5.49 10.74 14.96", "Si 7.40 7.06 21.85", "O 9.24 7.89 26.75", "Si 12.23 9.99 18.07", "O 6.68 -0.41 26.48", "O 4.89 4.18 23.24", "O -0.51 10.71 20.07", "Si 5.78 5.46 23.62", "O 4.84 6.69 24.06", "O 6.28 4.44 16.85", "O 5.26 1.54 19.77", "Si 6.40 5.70 17.87", "O 2.90 6.19 18.91", "Si 2.45 10.12 13.30", "O 0.99 1.02 22.49", "Si 0.76 -0.35 21.66", "O 2.78 9.26 16.95", "Si 9.41 14.33 26.06", "Si 4.48 2.36 26.31", "O 3.09 0.77 13.84", "Si 9.39 10.03 18.65", "Si 2.32 8.94 21.03", "O 13.52 -1.54 19.48", "O 10.27 3.40 22.35", "Si 5.12 9.40 14.13", "O 8.80 9.79 22.22", "O 2.38 5.59 13.86", "O 6.78 12.45 16.34", "O 9.36 0.13 17.84", "O 3.39 -5.31 27.22", "Si 8.35 3.16 13.33", "Si 8.70 1.58 17.64", "O 8.89 1.84 12.57", "O 2.94 -1.82 14.45", "O 10.05 -0.32 26.74", "O 5.24 6.78 17.37", "Si 6.16 -1.85 20.73", "Si 8.44 9.00 23.59", "O 8.58 7.29 12.69", "O 1.24 5.58 23.27", "Si 0.03 2.06 23.27", "Si 4.25 5.33 10.92", "Si 7.23 3.70 25.22", "O 0.22 5.17 12.43", "O 4.38 9.10 24.73", "O -1.47 11.57 10.38", "O 4.70 8.04 19.56", "Si 1.77 4.72 12.66", "O 5.52 11.34 23.90", "O 10.52 6.60 19.10", "Si 5.69 10.07 24.90", "Si 6.25 1.09 15.97", "O 8.37 6.70 20.62", "O 8.36 10.02 12.52", "O 1.39 4.87 20.69", "Si 6.52 3.94 12.05", "Si 2.15 -2.11 10.82", "O 4.31 2.98 17.80", "O 3.82 9.29 21.58", "O 8.28 7.46 23.14", "Si 9.85 9.27 26.10", "O 2.35 6.85 16.05", "O 7.07 8.45 10.88", "O 4.10 6.94 10.52", "Si 2.86 8.33 15.62", "O 1.95 3.17 13.07", "O 11.34 9.36 26.81", "O 2.13 -1.17 21.87", "Si 1.59 6.27 19.90", "Si 11.59 4.34 22.21", "O 5.27 4.97 12.18", "O 8.09 4.45 12.29", "O 4.39 8.32 15.09", "O 6.45 3.20 10.59", "O 0.99 1.92 15.12", "O 0.46 5.08 25.68", "O 8.72 8.57 18.85", "O 6.36 8.28 21.57", "O 6.83 -0.51 20.12", "O 7.14 1.64 21.57", "O -3.11 2.99 23.79", "O 4.04 9.92 13.04", "O 6.78 5.21 24.89", "Si 3.56 3.52 23.84", "O 8.98 1.24 23.43", "O 11.64 -1.07 17.71", "O 8.06 -1.48 24.44", "O 9.34 6.28 10.31", "O 11.00 7.61 11.89", "O 9.87 13.42 24.75", "O -1.68 3.54 25.98"]}, "run_times": ["relaxation with r²SCAN (210 atoms): 91 s on 16 vCPUs (AMD EPYC).", "single point with r²SCAN (210 atoms): 538 s on 16 vCPUs (AMD EPYC).", "single point with HSE06 (210 atoms): 191 s on one H200.", "single point with LAK (210 atoms): 1,260 s on 16 vCPUs (AMD EPYC).", "single point with PBEsol (210 atoms): 340 s on 16 vCPUs (AMD EPYC)."]}